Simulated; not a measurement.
{"formula": "BaSrPdCu", "space_group": "R3m", "property": "electric field gradients and quadrupole couplings", "method": {"name": "r²SCAN+rVV10", "program": "our DFT code", "known_error": "In our tests on 74 crystals, 83 quadrupole couplings of various elements lay typically 10% from the measured ones, and within 25% four times in five, though small ones can be far off."}, "notes": ["The gradients are for atoms at rest. Vzz is the tensor's principal value of largest size. A coupling is the size of eQVzz/h, for the isotope's tabulated quadrupole moment Q (Stone, IAEA, INDC(NDS)-0833, 2021).", "The gradient at Pd is what is left of large parts that cancel. In our repeats of gradients over 0.3 × 10²¹ V/m² that passed our other checks, our DFT code's and VASP's sizes differed by over a quarter at 3 of 36 sites of Pd and 12 of 55 of Pt."], "caution": "Some of these results are doubtful; see the notes after them.", "structure": {"cell": {"a": 4.414, "c": 24.014}, "sites": [["Ba", "3a", 0, 0, 0], ["Sr", "3a", 0, 0, 0.1662], ["Pd", "3a", 0, 0, 0.7529], ["Cu", "3a", 0, 0, 0.4204]], "relaxed_in": "r²SCAN+rVV10", "starting_structure": "a calculated one from the Alexandria database"}, "values": {"sites": {"Ba": {"Vzz_1e21_V_per_m2": -5.69, "asymmetry": 0.0, "isotope": "137Ba", "quadrupole_coupling_size_MHz": 32.5, "highest_NQR_line_MHz": 16.2}, "Sr": {"Vzz_1e21_V_per_m2": -0.74, "asymmetry": 0.0, "isotope": "87Sr", "quadrupole_coupling_size_MHz": 5.46, "highest_NQR_line_MHz": 0.91}, "Pd": {"Vzz_1e21_V_per_m2": 8.3, "asymmetry": 0.0, "isotope": "105Pd", "quadrupole_coupling_size_MHz": 132, "highest_NQR_line_MHz": 39.7}, "Cu": {"Vzz_1e21_V_per_m2": 6.21, "asymmetry": 0.0, "Vzz_axis": "along c", "isotope": "63Cu", "quadrupole_coupling_size_MHz": 33.0, "highest_NQR_line_MHz": 16.5}}}, "ground_state": {"method": "r²SCAN+rVV10", "program": "our DFT code", "energy_above_hull_meV_per_atom": 25, "magnetic_order": "none"}, "notes_on_the_results": {"notes": ["By Löwdin's projections, Cu's d orbitals hold 9.78 electrons, and dxy + dx²−y² − (dxz + dyz)/2 − dz² is 0.00, with z along the axis of Vzz. These counts move charge from anions to cations, so they compare only between sites with like neighbours, and to about 0.03 electron. A positive imbalance makes Vzz more positive, but uneven p orbitals, which aren't counted, often outweigh it.", "At Ba, Sr and Pd, a coarser mesh of k-points may change the gradient by up to a quarter, or by 0.04 × 10²¹ V/m² where it is small."]}, "run_times": {"this_property": ["Our DFT code, r²SCAN+rVV10 single point with electric field gradients, 2 runs (4 atoms): 16 s (3,200 k-points) and 30 s (8,788 k-points) on 16 vCPUs (AMD EPYC).", "Our DFT code, r²SCAN+rVV10 single point (4 atoms, 1,728 k-points): 49 s on 4 vCPUs (AMD EPYC).", "Together these used 16 vCPU-minutes."]}}